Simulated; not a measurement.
{"step": "SiCl2I* → SiCl2* + I*", "face": "NiSi(111)", "about": "Part of a network of reactions for the thermal atomic layer deposition of NiSi on itself. The slab was cut from the crystal at rev-vdW-DF2's lattice (a = 5.156, b = 3.364, c = 5.600 Å), and is 8.2 Å thick, with its lowest 57% of atoms held and Ni and Si outermost. In rev-vdW-DF2 it had the lowest surface energy, by only 1 to 3%, of 39 endings of 9 low-index faces that aren't polar, each in its smallest cell, at chemical potentials midway between those of the film's equilibria with its two neighbouring solids. In rev-vdW-DF2's tests of this slab with Cl, CO and an adatom, a finer k-mesh than the energies' moved an energy of adsorption by up to 0.01 eV (0.8%), a wider cell (where the site was the same) by 0.009 eV (0.7%), and more held layers by 0.03 eV (2.3%), where the percentages are of those energies' mean size.", "method": "Plane-wave PAW DFT in our DFT code. rev-vdW-DF2 made the structures and vibrations, from starts that learned potentials proposed, and r²SCAN+rVV10, optB88-vdW and RPBE are single points on those structures. optB88-vdW is close kin to rev-vdW-DF2, so their agreement shows little, and RPBE has no dispersion, so it binds large fragments too weakly. A star marks what is adsorbed. Each fragment is alone in its cell on a clean face, where a film that grows is crowded and rough. Energies are electronic, with no zero-point energy unless they say so. The slab is Ni42Si48, with its lowest 51 atoms held, in a cell of 1.16 nm² by 25 Å, with a dipole correction. Its k-mesh is 2×2 shifted for structures and 3×3 shifted for energies, which are extrapolated from a Gaussian smearing of 0.2 eV. Each energy had a search for lower electronic states. rev-vdW-DF2's also tested for a magnet, and the other methods have spin only where it found one. Wavenumbers are with the slab held still, so by the reduced mass the stretch of a bond to one of its atoms is too low, by up to about half where that atom is much the lighter. Reactants and products are each at their lowest found, and apart, from runs that aren't among those timed here. Atoms count as bonded within 1.22 times the sum of their covalent radii plus 0.1 Å, and hollows of different stacking aren't told apart.", "search": "The learned potential PET-MAD began 18 scans and 40 guesses with the bonds half made, and refined the lowest, which it also tried at 24 other places. Another learned potential climbed from 32 copies of the lowest tops. DFT tried 2 of the lowest paths, and a lower one may exist. Moves between sites and conformers are taken to be faster than the step. One calculator jumped between all these structures, which is the likely cause of any warning on its trajectory's energy.", "known_errors": ["Against 15 barriers of small molecules on Ru, Rh, Ir and NiAl, derived from measurements (three are those of functionals that match molecular beams, one of them RPBE), the mean absolute error was 0.41 eV (46% of the mean size) in rev-vdW-DF2, 0.50 (55%) in r²SCAN+rVV10, 0.35 (39%) in optB88-vdW and 0.16 (18%) in RPBE. On average rev-vdW-DF2 put the 7 from the gas 0.56 eV (77%) too low, the 5 splittings on the surface 0.29 eV (31%) too low and the 3 recombinations 0.28 eV (22%) too high. In rev-vdW-DF2, 29 differences between them of over 0.2 eV (0.87 on average) were 58% off, and 86% had the right sign. So rev-vdW-DF2 missed our pass mark (0.2 eV and 25%, with differences under 50% off and 85% right in sign). RPBE met it. Trends between faces are barely tested. No measured case had a halogen, a precursor or a large ligand, or was on Mo or a silicide.", "A random 162 steps were searched again on PET-MAD alone, about three times as hard and from another seed. In rev-vdW-DF2 its top was over 0.1 eV lower (about 14% of a typical barrier) in 24, and that much higher in 11. Only 10 of the lower ones were converged saddles that lead to the products, and those were at most 0.5 eV lower.", "As a test of the program alone, VASP made r²SCAN+rVV10 single points on the same structures for 1099 steps of smaller fragments without spin. Its barriers differed from our DFT code's by a mean 0.004 eV (0.6% of their mean size), and by at most 0.03."], "outcome": "The top is a saddle that was converged on DFT's forces, with a negative curvature along its mode. DFT relaxations from its two sides gave the structures before and after it. Those could stop at 0.05 eV/Å, so either may be a shelf and no true minimum.", "top_above_the_reactants_eV": {"rev-vdW-DF2": 0.09, "r²SCAN+rVV10": 0.09, "optB88-vdW": 0.08, "RPBE": 0.14, "range": "0.06 eV, of values near zero (0.01 eV without RPBE)"}, "reaction_energy_eV": {"rev-vdW-DF2": -0.62, "r²SCAN+rVV10": -0.71, "optB88-vdW": -0.64, "RPBE": -0.73, "range": "0.11 eV, 16% of their mean size (0.09 eV without RPBE)", "signs": "agree"}, "rates": {"about": "By transition-state theory, at kT/h over the highest in free energy of the top and the two sides, with no tunnelling, diffusion or count of equivalent paths. Where two fragments meet, a constant is per site, and is to be multiplied by both coverages. The adsorbate's atoms vibrate harmonically on a rigid slab, with imaginary modes and those under 50 cm⁻¹ raised to that, which understates the entropy of what is loosely bound.", "°C": [200, 300, 400], "forward": {"rev-vdW-DF2_zero_point_change_to_the_top_eV": -0.01, "rev-vdW-DF2_prefactor_over_the_top_at_300_°C_per_s": "4.6e+12", "log10_rate_constant_per_s": {"rev-vdW-DF2": [11.8, 11.9, 12.1], "r²SCAN+rVV10": [11.9, 12.0, 12.1], "optB88-vdW": [11.9, 12.1, 12.2], "RPBE": [11.3, 11.5, 11.7], "range": [0.6, 0.6, 0.5], "range_without_RPBE": [0.1, 0.2, 0.1]}}, "backward": {"rev-vdW-DF2_zero_point_change_to_the_top_eV": -0.01, "rev-vdW-DF2_prefactor_over_the_top_at_300_°C_per_s": "4.1e+12", "log10_rate_constant_per_s": {"rev-vdW-DF2": [5.1, 6.5, 7.4], "r²SCAN+rVV10": [4.3, 5.7, 6.8], "optB88-vdW": [5.0, 6.4, 7.3], "RPBE": [3.5, 5.1, 6.2], "range": [1.6, 1.4, 1.2], "range_without_RPBE": [0.8, 0.8, 0.6]}}}, "in_rev-vdW-DF2": {"apart": {"SiCl2I*": "Si to 1 Ni; I to 1 Si", "SiCl2*": "Si to 2 Si", "I*": "I to 1 Si"}, "along_the_path": {"before": {"eV_against_the_top_on_the_structures_mesh": -0.09, "parting_Si2–I4_Å": 2.74, "bonded": "Si to 1 Ni; I to 1 Si"}, "top": {"eV_against_the_top_on_the_structures_mesh": 0.0, "parting_Si2–I4_Å": 3.33, "bonded": "Si to 1 Ni; I to 1 Si"}, "after": {"eV_against_the_top_on_the_structures_mesh": -0.28, "parting_Si2–I4_Å": 4.16, "bonded": "Si to 1 Ni and 1 Si; I to 1 Si"}}, "at_the_top": {"bonds_to_the_slab_Å": {"Si2–Ni(s)": [2.14], "I4–Si(s)": [2.56]}, "own_bonds_Å": {"Cl1–Si2": 2.06, "Si2–Cl3": 2.08}, "bader_charge_e": -0.24, "bader_charges_e": {"Cl1": -0.72, "Si2": 1.62, "Cl3": -0.73, "I4": -0.42}, "work_function_eV": {"clean": 4.92, "with_it": 5.02}, "d_band_centre_of_the_bonded_atoms_when_clean_eV": -2.02, "largest_move_of_a_slab_atom_Å": 0.11, "wavenumbers_cm-1": "73i 29 31 37 58 98 121 128 130 241 512 536", "structure_Å": "Cl1 0.00 0.00 3.26; Si2 0.77 1.32 1.87; Cl3 2.46 2.11 2.78; I4 -1.06 4.04 2.49; Ni(s) 0.27 1.51 -0.20; Si(s) -0.37 3.79 0.04"}}, "run_times": ["a search for a fragment's poses with the learned potential PET-MAD (94 atoms): 683 s on 16 vCPUs (Intel Xeon).", "a search for a step's saddles with the learned potential PET-MAD (94 atoms): 932 s on 16 vCPUs (Intel Xeon).", "rev-vdW-DF2 search for a saddle and its ends in our DFT code, with the learned potential PET-MAD choosing the steps (94 atoms): 1,676 s on 16 vCPUs (Intel Xeon).", "rev-vdW-DF2 relaxation of a slab in our DFT code (90 atoms): 40 s on 16 vCPUs (AMD EPYC).", "rev-vdW-DF2 single point on a slab in our DFT code, with a search for lower electronic states, 3 runs (90 to 94 atoms): 27 to 270 s each on 16 vCPUs (AMD EPYC).", "r²SCAN+rVV10 single point on a slab in our DFT code, with a search for lower electronic states, 2 runs (90 to 94 atoms): 126 to 163 s each on 16 vCPUs (AMD EPYC).", "optB88-vdW single point on a slab in our DFT code, with a search for lower electronic states, 2 runs (90 to 94 atoms): 44 to 68 s each on 16 vCPUs (AMD EPYC, Intel Xeon).", "RPBE single point on a slab in our DFT code, with a search for lower electronic states, 2 runs (90 to 94 atoms): 29 to 43 s each on 16 vCPUs (AMD EPYC).", "searches for saddles and their ends with a learned potential, and not DFT (94 atoms): 15 s on one shared H100.", "rev-vdW-DF2 force constants of an adsorbate by finite differences in our DFT code (94 atoms): 867 s on 16 vCPUs (Intel Xeon)."]}